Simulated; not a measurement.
{"formula": "Mg3ZrAg2", "space_group": "P4/mmm", "property": "altermagnetism and spin splitting", "method": {"name": "r²SCAN", "program": "dft", "known_error": "Its classing of a given order agreed with a second analysis for all 137 antiferromagnets in our tests, so it is as sure as the calculated order and structure."}, "notes": ["The remaining notes are on the crystal's structure and ground state.", "r²SCAN can give a metal moments that are too large, or that the real one lacks, and can choose the wrong order."], "caution": "The crystal's structure or ground state is in some doubt; see the notes after the results.", "values": {"is_altermagnet": false, "largest_spin_moment_within_a_sphere_μB": 0.53}, "structure": {"cell": {"a": 3.195, "c": 11.488}, "sites": [["Mg", "1a", 0, 0, 0], ["Mg", "2g", 0, 0, 0.3037], ["Zr", "1d", 0.5, 0.5, 0.5], ["Ag", "2h", 0.5, 0.5, 0.1529]], "relaxed_in": "r²SCAN", "starting_structure": "a calculated one from the Alexandria database"}, "ground_state": {"method": "r²SCAN", "program": "dft", "energy_above_hull_meV_per_atom": 35, "magnetic_order": "antiferromagnetic", "kind_of_order_is_decided_in_this_method": false}, "notes_on_the_results": {"notes": ["In the calculated order, spins are opposed in 1/4 of the Zr–Zr pairs at 3.20 Å and in half at 4.52 Å. The real crystal's pattern can be another.", "It isn't an altermagnet, since a translation takes one spin's atoms to the other's, which makes the two spins' bands the same at every k-point. None of the orders that were searched is one.", "The remaining notes are on the crystal's structure and ground state.", "The magnetic order is undecided, since the lowest states are too close to rank with confidence.", "In its magnetic order, a distortion strains the crystal by up to 0.5% and shifts atoms by up to 0.03 Å, which is averaged out in the structure that is given."]}}